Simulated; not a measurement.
{"series": "Core levels after a step on α-cristobalite SiO₂(101) with 4.9 single silanols per nm²: first ZrCl₄ binds at O–H and loses Cl as HCl; then H₂O replaces the grafted group's Cl with OH, releasing HCl (three times); and in this step HfL₄ binds at the grafted group's O–H and loses L as HL", "what_changes": "the ligand L", "about": "These values are gathered from the members' own records, and the series may have further members that aren't given here. A pair of members is compared in the methods that have both. The methods disagree on it if two put it in opposite orders, each by more than any stated margin, and it's otherwise too close to tell if one is within that margin. Signs are counted likewise. A percentage is null where the mean size is within the margin. Agreement between methods doesn't show that they're right.", "quantities": [{"quantity": "Zr 3d5/2 binding energy from the clean face's vacuum level, in eV", "methods_and_checks": ["Plane-wave PAW DFT in VASP 6.6.1, as the difference of total energies with and without a core hole, corrected on a surface for the hole's periodic images. Each functional takes the same structure, which r²SCAN+rVV10 in our DFT code relaxed, mostly from a learned potential's proposal. Each element's binding energies are tied to one measured line, so the functionals' agreement on their size shows little, and it's their changes between members that test them. The runs have a frozen core, and on our test molecules r²SCAN's 2p shifts of Al, Si, P and S were on average 6 to 7% larger than all-electron PySCF's, by up to 0.6 eV, and some metals' were off by as large a share or more. A small shift whose initial- and final-state parts nearly cancel can be off by a larger one. A member with unlike atoms of an element gives the sort that its note names. Unless the quantity names an element, that atom can be of another element from one member to the next, as the one that binds comes first. Outside metals each face has its own zero, its vacuum level, so a change of binding energy between faces includes that of their potentials, and spectra wouldn't show it as it stands. Members can differ in their site and coverage, and their own records have the known errors."], "members": [{"member": "Cl", "note": "3d5/2 of Zr in Cl3H3HfO3Zr, bonded to 3 O, and to 2 O of the surface; its sort is unchecked against measurements", "r²SCAN": 188.51, "HSE06": 188.59, "PBEsol": 188.1}, {"member": "NMe₂", "note": "3d5/2 of Zr in C6H21HfN3O3Zr, bonded to 3 O, and to 2 O of the surface; its own record has a doubt; its sort is unchecked against measurements. Its energy was slow to settle, probably as electrons drifted into a level that the hole pulls down, so every functional's value may include some or all of that transfer.", "r²SCAN": 187.64, "HSE06": 187.83, "PBEsol": 187.32}], "agreement": {"margin": 0.1, "all methods": {"on_each_member's_sign": {"agree": 2, "disagree": 0}, "on_each_pair's_order": {"agree": 1, "disagree": 0}}, "HSE06 against r²SCAN": {"on_each_member's_sign": {"agree": 2, "disagree": 0}, "on_each_pair's_order": {"agree": 1, "disagree": 0}, "mean_difference": 0.135, "mean_absolute_difference_as_percent_of_the_mean_size": 0.1, "mean_absolute_difference_in_changes_between_members_as_percent_of_their_mean_size": 12.6}, "PBEsol against r²SCAN": {"on_each_member's_sign": {"agree": 2, "disagree": 0}, "on_each_pair's_order": {"agree": 1, "disagree": 0}, "mean_difference": -0.365, "mean_absolute_difference_as_percent_of_the_mean_size": 0.2, "mean_absolute_difference_in_changes_between_members_as_percent_of_their_mean_size": 10.3}}}, {"quantity": "Hf 4f7/2 binding energy from the clean face's vacuum level, in eV", "methods_and_checks": ["Plane-wave PAW DFT in VASP 6.6.1, as the difference of total energies with and without a core hole, corrected on a surface for the hole's periodic images. Each functional takes the same structure, which r²SCAN+rVV10 in our DFT code relaxed, mostly from a learned potential's proposal. Each element's binding energies are tied to one measured line, so the functionals' agreement on their size shows little, and it's their changes between members that test them. The runs have a frozen core, and on our test molecules r²SCAN's 2p shifts of Al, Si, P and S were on average 6 to 7% larger than all-electron PySCF's, by up to 0.6 eV, and some metals' were off by as large a share or more. A small shift whose initial- and final-state parts nearly cancel can be off by a larger one. A member with unlike atoms of an element gives the sort that its note names. Unless the quantity names an element, that atom can be of another element from one member to the next, as the one that binds comes first. Outside metals each face has its own zero, its vacuum level, so a change of binding energy between faces includes that of their potentials, and spectra wouldn't show it as it stands. Members can differ in their site and coverage, and their own records have the known errors."], "members": [{"member": "Cl", "note": "4f7/2 of Hf in Cl3H3HfO3Zr, bonded to 2 O and 3 Cl; its sort is unchecked against measurements", "r²SCAN": 23.51, "HSE06": 23.54, "PBEsol": 23.05}, {"member": "NMe₂", "note": "4f7/2 of Hf in C6H21HfN3O3Zr, bonded to 3 N and 2 O, and to O of the surface; its sort is unchecked against measurements", "r²SCAN": 20.5, "HSE06": 20.51, "PBEsol": 20.15}], "agreement": {"margin": 0.1, "all methods": {"on_each_member's_sign": {"agree": 2, "disagree": 0}, "on_each_pair's_order": {"agree": 1, "disagree": 0}}, "HSE06 against r²SCAN": {"on_each_member's_sign": {"agree": 2, "disagree": 0}, "on_each_pair's_order": {"agree": 1, "disagree": 0}, "mean_difference": 0.02, "mean_absolute_difference_as_percent_of_the_mean_size": 0.1, "mean_absolute_difference_in_changes_between_members_as_percent_of_their_mean_size": 0.7}, "PBEsol against r²SCAN": {"on_each_member's_sign": {"agree": 2, "disagree": 0}, "on_each_pair's_order": {"agree": 1, "disagree": 0}, "mean_difference": -0.405, "mean_absolute_difference_as_percent_of_the_mean_size": 1.8, "mean_absolute_difference_in_changes_between_members_as_percent_of_their_mean_size": 3.7}}}, {"quantity": "O 1s binding energy from the clean face's vacuum level, in eV", "methods_and_checks": ["Plane-wave PAW DFT in VASP 6.6.1, as the difference of total energies with and without a core hole, corrected on a surface for the hole's periodic images. Each functional takes the same structure, which r²SCAN+rVV10 in our DFT code relaxed, mostly from a learned potential's proposal. Each element's binding energies are tied to one measured line, so the functionals' agreement on their size shows little, and it's their changes between members that test them. The runs have a frozen core, and on our test molecules r²SCAN's 2p shifts of Al, Si, P and S were on average 6 to 7% larger than all-electron PySCF's, by up to 0.6 eV, and some metals' were off by as large a share or more. A small shift whose initial- and final-state parts nearly cancel can be off by a larger one. A member with unlike atoms of an element gives the sort that its note names. Unless the quantity names an element, that atom can be of another element from one member to the next, as the one that binds comes first. Outside metals each face has its own zero, its vacuum level, so a change of binding energy between faces includes that of their potentials, and spectra wouldn't show it as it stands. Members can differ in their site and coverage, and their own records have the known errors."], "members": [{"member": "Cl", "note": "1s of O in Cl3H3HfO3Zr, bonded to H, Hf and Zr; its sort is unchecked against measurements", "r²SCAN": 538.04, "HSE06": 538.08, "PBEsol": 537.99}, {"member": "NMe₂", "note": "1s of O in C6H21HfN3O3Zr, bonded to H, Zr and Hf; its sort is unchecked against measurements", "r²SCAN": 537.22, "HSE06": 537.23, "PBEsol": 537.18}], "agreement": {"margin": 0.1, "all methods": {"on_each_member's_sign": {"agree": 2, "disagree": 0}, "on_each_pair's_order": {"agree": 1, "disagree": 0}}, "HSE06 against r²SCAN": {"on_each_member's_sign": {"agree": 2, "disagree": 0}, "on_each_pair's_order": {"agree": 1, "disagree": 0}, "mean_difference": 0.025, "mean_absolute_difference_as_percent_of_the_mean_size": 0.0, "mean_absolute_difference_in_changes_between_members_as_percent_of_their_mean_size": 3.7}, "PBEsol against r²SCAN": {"on_each_member's_sign": {"agree": 2, "disagree": 0}, "on_each_pair's_order": {"agree": 1, "disagree": 0}, "mean_difference": -0.045, "mean_absolute_difference_as_percent_of_the_mean_size": 0.0, "mean_absolute_difference_in_changes_between_members_as_percent_of_their_mean_size": 1.2}}}, {"quantity": "shift from the substrate's own line, of a surface atom that the species has changed, in eV", "methods_and_checks": ["Plane-wave PAW DFT in VASP 6.6.1, as the difference of total energies with and without a core hole, corrected on a surface for the hole's periodic images. Each functional takes the same structure, which r²SCAN+rVV10 in our DFT code relaxed, mostly from a learned potential's proposal. Each element's binding energies are tied to one measured line, so the functionals' agreement on their size shows little, and it's their changes between members that test them. The runs have a frozen core, and on our test molecules r²SCAN's 2p shifts of Al, Si, P and S were on average 6 to 7% larger than all-electron PySCF's, by up to 0.6 eV, and some metals' were off by as large a share or more. A small shift whose initial- and final-state parts nearly cancel can be off by a larger one. A member with unlike atoms of an element gives the sort that its note names. Unless the quantity names an element, that atom can be of another element from one member to the next, as the one that binds comes first. Outside metals each face has its own zero, its vacuum level, so a change of binding energy between faces includes that of their potentials, and spectra wouldn't show it as it stands. Members can differ in their site and coverage, and their own records have the known errors."], "members": [{"member": "Cl", "note": "1s of surface O bonded to Si, and to Zr of the species; the mean of 1 at -0.96 and 1 at -0.67 in r²SCAN; its sort is unchecked against measurements", "r²SCAN": -0.81, "HSE06": -0.79, "PBEsol": -0.76}, {"member": "NMe₂", "note": "1s of surface O bonded to Si, and to Zr of the species; its sort is unchecked against measurements", "r²SCAN": -1.52, "HSE06": -1.49, "PBEsol": -1.44}], "agreement": {"margin": 0.1, "all methods": {"on_each_member's_sign": {"agree": 2, "disagree": 0}, "on_each_pair's_order": {"agree": 1, "disagree": 0}}, "HSE06 against r²SCAN": {"on_each_member's_sign": {"agree": 2, "disagree": 0}, "on_each_pair's_order": {"agree": 1, "disagree": 0}, "mean_difference": 0.025, "mean_absolute_difference_as_percent_of_the_mean_size": 2.1, "mean_absolute_difference_in_changes_between_members_as_percent_of_their_mean_size": 1.4}, "PBEsol against r²SCAN": {"on_each_member's_sign": {"agree": 2, "disagree": 0}, "on_each_pair's_order": {"agree": 1, "disagree": 0}, "mean_difference": 0.065, "mean_absolute_difference_as_percent_of_the_mean_size": 5.6, "mean_absolute_difference_in_changes_between_members_as_percent_of_their_mean_size": 4.2}}}]}